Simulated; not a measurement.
{"series": "Permittivity and gap: a (hkl) superlattice of perovskite SrTiO₃ and SrZrO₃, with 3 and 1 planes of cations in turn, stress-free", "what_changes": "the layers' plane", "about": "These values are gathered from the members' own records, and the series may have further members that aren't given here. A pair of members is compared in the methods that have both. The methods disagree on it if two put it in opposite orders, each by more than any stated margin, and it's otherwise too close to tell if one is within that margin. Signs are counted likewise. A percentage is null where the mean size is within the margin. Agreement between methods doesn't show that they're right.", "quantities": [{"quantity": "1000 over the static permittivity normal to the layers", "methods_and_checks": ["DFT in VASP at 0 K, in small ordered cells, from structures that the learned potential PET-MAD proposed. Each functional has its own relaxations. A ferroelectric cell's permittivity is that of one frozen domain. So a dopant or strain that makes it more polar can lower it here, and yet raise it at room temperature, by bringing the Curie point nearer. No such permittivity has a check against measurements. Of the checks against measurements that bear on such cells, r²SCAN+rVV10 passed 2 and missed 2, as the members' records say. None was of a superlattice. Undoped SrTiO₃ is slightly ferroelectric here in r²SCAN+rVV10 and PBEsol, but not in the LDA, so a change that undoes this can raise its permittivity. The real crystal isn't polar even when cold, because of its ions' quantum motion, which is left out here."], "members": [{"member": "(001)", "note": "By formal charges, its ions' shifts give a polarisation in µC/cm² of 13.9 in r²SCAN+rVV10, 16.4 in PBEsol and 10.6 in the LDA. Its own record lists a doubt.", "r²SCAN+rVV10": 11.2, "PBEsol": 9.9, "LDA": 10.1}, {"member": "(110)", "note": "By formal charges, its ions' shifts give a polarisation in µC/cm² of 15.4 in r²SCAN+rVV10, 16.6 in PBEsol and 12.5 in the LDA. Its own record lists a doubt.", "r²SCAN+rVV10": 11.5, "PBEsol": 10.2, "LDA": 12.1}, {"member": "(111)", "r²SCAN+rVV10": 7.2, "PBEsol": 5.6, "LDA": 9.1}], "agreement": {"margin": 0.4, "all methods": {"on_each_member's_sign": {"agree": 3, "disagree": 0}, "on_each_pair's_order": {"agree": 2, "disagree": 0, "too_close_to_tell": 1}}, "PBEsol against r²SCAN+rVV10": {"on_each_member's_sign": {"agree": 3, "disagree": 0}, "on_each_pair's_order": {"agree": 2, "disagree": 0, "too_close_to_tell": 1}, "mean_difference": -1.4, "mean_absolute_difference_as_percent_of_the_mean_size": 14.0, "mean_absolute_difference_in_changes_between_members_as_percent_of_their_mean_size": 7.0}, "LDA against r²SCAN+rVV10": {"on_each_member's_sign": {"agree": 3, "disagree": 0}, "on_each_pair's_order": {"agree": 2, "disagree": 0, "too_close_to_tell": 1}, "mean_difference": 0.467, "mean_absolute_difference_as_percent_of_the_mean_size": 12.0, "mean_absolute_difference_in_changes_between_members_as_percent_of_their_mean_size": 69.8}}}, {"quantity": "1000 over the mean static permittivity", "methods_and_checks": ["DFT in VASP at 0 K, in small ordered cells, from structures that the learned potential PET-MAD proposed. Each functional has its own relaxations. A ferroelectric cell's permittivity is that of one frozen domain. So a dopant or strain that makes it more polar can lower it here, and yet raise it at room temperature, by bringing the Curie point nearer. No such permittivity has a check against measurements. Of the checks against measurements that bear on such cells, r²SCAN+rVV10 passed 2 and missed 2, as the members' records say. None was of a superlattice. Undoped SrTiO₃ is slightly ferroelectric here in r²SCAN+rVV10 and PBEsol, but not in the LDA, so a change that undoes this can raise its permittivity. The real crystal isn't polar even when cold, because of its ions' quantum motion, which is left out here."], "members": [{"member": "(001)", "note": "By formal charges, its ions' shifts give a polarisation in µC/cm² of 13.9 in r²SCAN+rVV10, 16.4 in PBEsol and 10.6 in the LDA. In the LDA a direction is too flat to resolve, so the value may be as low as 0. Its own record lists a doubt.", "r²SCAN+rVV10": 10.3, "PBEsol": 10.9, "LDA": 3.1}, {"member": "(110)", "note": "By formal charges, its ions' shifts give a polarisation in µC/cm² of 15.4 in r²SCAN+rVV10, 16.6 in PBEsol and 12.5 in the LDA. Its own record lists a doubt.", "r²SCAN+rVV10": 11.8, "PBEsol": 10.3, "LDA": 12.0}, {"member": "(111)", "r²SCAN+rVV10": 3.9, "PBEsol": 1.4, "LDA": 6.4}], "agreement": {"margin": 0.4, "all methods": {"on_each_member's_sign": {"agree": 3, "disagree": 0}, "on_each_pair's_order": {"agree": 1, "disagree": 2}}, "PBEsol against r²SCAN+rVV10": {"on_each_member's_sign": {"agree": 3, "disagree": 0}, "on_each_pair's_order": {"agree": 2, "disagree": 1}, "mean_difference": -1.13, "mean_absolute_difference_as_percent_of_the_mean_size": 17.7, "mean_absolute_difference_in_changes_between_members_as_percent_of_their_mean_size": 39.2}, "LDA against r²SCAN+rVV10": {"on_each_member's_sign": {"agree": 3, "disagree": 0}, "on_each_pair's_order": {"agree": 2, "disagree": 1}, "mean_difference": -1.5, "mean_absolute_difference_as_percent_of_the_mean_size": 38.1, "mean_absolute_difference_in_changes_between_members_as_percent_of_their_mean_size": 122.8}}}, {"quantity": "the permittivity between fields of ±1 MV/cm normal to the layers", "methods_and_checks": ["DFT in VASP at 0 K, in small ordered cells, from structures that the learned potential PET-MAD proposed. Each functional has its own relaxations. Of the checks against measurements that bear on such cells, r²SCAN+rVV10 passed none and missed 1, as the members' records say. None was of a superlattice."], "members": [{"member": "(001)", "note": "Its own record lists a doubt.", "r²SCAN+rVV10": 86.2, "PBEsol": 96.9, "LDA": 103.0}, {"member": "(110)", "note": "Its own record lists a doubt.", "r²SCAN+rVV10": 85.7, "PBEsol": 97.7, "LDA": 81.0}, {"member": "(111)", "r²SCAN+rVV10": 128.0, "PBEsol": 152.0, "LDA": 106.0}], "agreement": {"margin": 3.2, "all methods": {"on_each_member's_sign": {"agree": 3, "disagree": 0}, "on_each_pair's_order": {"agree": 1, "disagree": 0, "too_close_to_tell": 2}}, "PBEsol against r²SCAN+rVV10": {"on_each_member's_sign": {"agree": 3, "disagree": 0}, "on_each_pair's_order": {"agree": 2, "disagree": 0, "too_close_to_tell": 1}, "mean_difference": 15.6, "mean_absolute_difference_as_percent_of_the_mean_size": 15.6, "mean_absolute_difference_in_changes_between_members_as_percent_of_their_mean_size": 31.4}, "LDA against r²SCAN+rVV10": {"on_each_member's_sign": {"agree": 3, "disagree": 0}, "on_each_pair's_order": {"agree": 1, "disagree": 0, "too_close_to_tell": 2}, "mean_difference": -3.3, "mean_absolute_difference_as_percent_of_the_mean_size": 14.5, "mean_absolute_difference_in_changes_between_members_as_percent_of_their_mean_size": 91.7}}}, {"quantity": "the gap, in eV", "methods_and_checks": ["DFT in VASP at 0 K, in small ordered cells, from structures that the learned potential PET-MAD proposed. Each functional has its own relaxations, but for the hybrids and any G₀W₀, which are on the r²SCAN+rVV10 structures. Of the checks against measurements that bear on such cells, HSE06 passed 1 and missed none, as the members' records say. None was of a superlattice."], "members": [{"member": "(001)", "note": "Its own record lists a doubt.", "r²SCAN+rVV10": 2.65, "PBEsol": 2.36, "LDA": 2.06, "HSE06": 3.78, "dielectric-dependent hybrid": 3.86}, {"member": "(110)", "note": "Its own record lists a doubt.", "r²SCAN+rVV10": 2.71, "PBEsol": 2.31, "LDA": 2.33, "HSE06": 3.84, "dielectric-dependent hybrid": 3.93}, {"member": "(111)", "r²SCAN+rVV10": 2.68, "PBEsol": 2.28, "LDA": 2.32, "HSE06": 3.8, "dielectric-dependent hybrid": 3.82}], "agreement": {"margin": 0.02, "all methods": {"on_each_member's_sign": {"agree": 3, "disagree": 0}, "on_each_pair's_order": {"agree": 0, "disagree": 2, "too_close_to_tell": 1}}, "PBEsol against r²SCAN+rVV10": {"on_each_member's_sign": {"agree": 3, "disagree": 0}, "on_each_pair's_order": {"agree": 1, "disagree": 2}, "mean_difference": -0.363, "mean_absolute_difference_as_percent_of_the_mean_size": 13.6, "mean_absolute_difference_in_changes_between_members_as_percent_of_their_mean_size": 183.3}, "LDA against r²SCAN+rVV10": {"on_each_member's_sign": {"agree": 3, "disagree": 0}, "on_each_pair's_order": {"agree": 2, "disagree": 0, "too_close_to_tell": 1}, "mean_difference": -0.443, "mean_absolute_difference_as_percent_of_the_mean_size": 16.5, "mean_absolute_difference_in_changes_between_members_as_percent_of_their_mean_size": 383.3}, "HSE06 against r²SCAN+rVV10": {"on_each_member's_sign": {"agree": 3, "disagree": 0}, "on_each_pair's_order": {"agree": 2, "disagree": 0, "too_close_to_tell": 1}, "mean_difference": 1.13, "mean_absolute_difference_as_percent_of_the_mean_size": 42.0, "mean_absolute_difference_in_changes_between_members_as_percent_of_their_mean_size": 16.7}, "dielectric-dependent hybrid against r²SCAN+rVV10": {"on_each_member's_sign": {"agree": 3, "disagree": 0}, "on_each_pair's_order": {"agree": 2, "disagree": 1}, "mean_difference": 1.19, "mean_absolute_difference_as_percent_of_the_mean_size": 44.4, "mean_absolute_difference_in_changes_between_members_as_percent_of_their_mean_size": 133.3}}}]}